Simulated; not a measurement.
{"formula": "GdYAl6", "space_group": "P-6m2", "property": "plasma frequency and Fermi velocity", "method": {"name": "r²SCAN", "program": "The DFT code and BoltzTraP2 26.3.1", "known_error": "In our tests on 28 metals, its plasma frequencies missed the measured ones by 13% in the median and were mostly too high, most of all in the magnets Fe and FeSn, at 1.7 and 2.6 times the measured."}, "notes": ["BoltzTraP2 interpolated the bands from 320 irreducible k-points. The sums over the Fermi surface are at 300 K, without spin–orbit coupling. The plasma frequency is Drude's, unscreened. All electrons are taken to have one mean free path λ, which isn't calculated. Correlations that make electrons heavier are left out.", "These are the figures of the magnetic order that is given, and can change much with that order.", "The remaining notes are on the crystal's structure and ground state.", "r²SCAN can choose the wrong magnetic order in a metal."], "values": {"plasma_frequency_eV": 3.74, "rms_fermi_velocity_1e5_m_per_s": 5.82, "resistivity_times_mean_free_path_1e-16_ohm_m2": 22.1, "lowest_plasma_frequency_eV": 2.8, "highest_plasma_frequency_eV": 5.12, "resistivity_times_mean_free_path_along_best_axis_1e-16_ohm_m2": 12.1, "resistivity_times_mean_free_path_along_worst_axis_1e-16_ohm_m2": 37.4}, "structure": {"cell": {"a": 6.317, "c": 4.576}, "sites": [["Gd", "1a", 0, 0, 0], ["Y", "1d", "1/3", "2/3", 0.5], ["Al", "3j", 0.5222, 0.4778, 0], ["Al", "3k", 0.8109, 0.1891, 0.5]], "relaxed_in": "r²SCAN", "starting_structure": "a calculated one from the Open Quantum Materials Database"}, "ground_state": {"method": "r²SCAN", "program": "dft", "energy_above_hull_meV_per_atom": 0, "magnetic_order": "antiferromagnetic"}, "notes_on_the_results": {"notes": ["The plasma frequency is 2.80 eV in the ab plane and 5.12 along c, with a root mean square of 3.74. On their own k-mesh, these sums have 0.31 states per eV and atom at the Fermi level.", "The resistivity times λ is 37.4 × 10⁻¹⁶ Ω m² in the ab plane and 12.1 along c, with a harmonic mean of 22.1."]}, "run_times": {"this_property": ["r²SCAN single point with band energies, 5 runs (16 atoms, 384 k-points, spin-polarised): from 65 s (bands at 120 k-points) to 3.9 min (bands at 320 k-points) on 16 vCPUs (Intel Xeon), summing to 9.6 min.", "BoltzTraP2, band interpolation and Boltzmann transport, 3 runs (16 atoms, 14 bands): from 4 s (54 irreducible k-points) to 7 s (320 irreducible k-points) on 4 vCPUs (Intel Xeon), summing to 16 s.", "Together these used 2.6 vCPU-hours."]}}